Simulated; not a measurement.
{"formula": "In2SnSbTe4", "space_group": "P2/m", "property": "Mössbauer parameters", "of": {"nucleus": "121Sb"}, "method": {"name": "r²SCAN+rVV10", "program": "dft", "known_error": "In our tests its isomer shifts missed 16 measured ones by 0.5 mm/s on average, and its quadrupole couplings missed 83 measured ones of various elements, three of them Sb's, by 10% in the median."}, "notes": ["The parameters are for atoms at rest. Velocities are for the γ ray of 37.13 keV. The coupling is eQVzz, for the ground level's tabulated quadrupole moment Q of −543 mb (Stone, IAEA, INDC(NDS)-0833, 2021).", "The isomer shift is against InSb, from the density at the nucleus by a straight line that is fitted to the measured shifts of 16 sites. In our tests that line put InSb itself at +0.47 mm/s, and not at zero. How well it ranks similar crystals hasn't been tested.", "Spin–orbit coupling is left out, which can move the gradients at and beside In, Sn, Sb and Te. In our tests it moved some heavy elements' by next to nothing, and Bi's in Bi₂Se₃ by over half."], "caution": "Some of these results are doubtful; see the notes after them.", "values": {"sites": {"Sb": {"isomer_shift_mm_per_s": -5.86, "quadrupole_coupling_mm_per_s": 0.53, "Vzz_1e21_V_per_m2": -1.21, "asymmetry": 0.33, "Vzz_axis": "at 78° to its shortest bond (to Te)"}}}, "structure": {"cell": {"a": 7.661, "b": 4.415, "c": 7.712, "beta": 109.12}, "sites": [["In", "1a", 0, 0, 0], ["In", "1e", 0.5, 0.5, 0], ["Sn", "1f", 0, 0.5, 0.5], ["Sb", "1g", 0.5, 0, 0.5], ["Te", "2m", 0.2514, 0, 0.75], ["Te", "2n", 0.254, 0.5, 0.2535]], "relaxed_in": "r²SCAN+rVV10", "starting_structure": "a calculated one from the Alexandria database"}, "ground_state": {"method": "r²SCAN+rVV10", "program": "dft", "energy_above_hull_meV_per_atom": 69, "magnetic_order": "none"}, "notes_on_the_results": {"notes": ["At Sb, a coarser mesh of k-points changes the quadrupole coupling by 0.04 mm/s.", "By Löwdin's projections, Sb's valence shell holds 1.93 s and 2.81 p electrons, of which the p orbital along the axis of Vzz holds 0.94 electrons, and the two across it 0.94 each on average. These counts move charge from anions to cations, so they compare only between sites with like neighbours, and to about 0.03 electron. In our tests an imbalance of under 0.2 electron followed the gradient poorly. In a few test crystals an s electron was worth about −19 mm/s of shift, and a p electron +1."]}, "run_times": {"this_property": ["r²SCAN+rVV10 single point with electric field gradients, 2 runs (8 atoms): 17 s (770 k-points) and 27 s (1,620 k-points) on 16 vCPUs (AMD EPYC).", "r²SCAN+rVV10 single point (8 atoms, 384 k-points): 19 s on 16 vCPUs (AMD EPYC).", "Together these used 17 vCPU-minutes."]}}